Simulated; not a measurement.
{"formula": "YRh2", "space_group": "Fd-3m", "property": "electron–phonon coupling and superconductivity", "method": {"name": "Harmonic phonons and their coupling to the electrons by linear response in r²SCAN, without spin–orbit coupling, and then the isotropic Eliashberg equations, with an assumed μ* of 0.13, the conventional value (arXiv:cond-mat/9604124), which we take at the phonons' root mean square energy", "program": "dft", "known_error": "In our tests on 39 superconductors it gave 0.3 to 5.5 times the measured transition temperature, and typically 1.3 times, on 20 its λ was typically 1.5 times the value inferred from experiment, and a few metals that hardly superconduct, or don't, got transitions of up to 12 K."}, "notes": ["The mesh of phonons stands for a supercell 13 Å wide. The electrons' smearing of 0.4 eV, with which the phonons were calculated, can hide a weak charge-density wave. For the sums over the Fermi surface, the phonons and their coupling were interpolated onto a much denser mesh.", "A transition temperature of zero means that none was found down to 0.1 K."], "values": {"electron_phonon_coupling_lambda": 0.29, "lambda_by_the_element_that_moves": {"Y": 0.08, "Rh": 0.21}, "three_lowest_branches_share_of_lambda_percent": 23, "most_strongly_coupled_share_of_the_zone_that_gives_half_of_lambda_percent": 44, "superconducting_temperature_K": 0.0, "superconducting_temperature_at_other_mu_star_K": {"0.10": 0, "0.16": 0}, "superconducting_temperature_anisotropic_K": 0.0, "sommerfeld_coefficient_with_phonon_enhancement_mJ_per_K2_per_mol_of_formula_units": 4.3, "states_of_both_spins_at_fermi_level_per_eV_per_atom": 0.47, "plasma_energy_eV": 3.7, "root_mean_square_fermi_speed_1e6_m_per_s": 0.45, "coupling_weighted_logarithmic_mean_phonon_energy_meV": 14, "coupling_weighted_root_mean_square_phonon_energy_meV": 16, "lambda_times_mean_square_phonon_energy_meV2": 77, "phonon_energy_below_which_half_of_lambda_lies_meV": 16, "highest_phonon_energy_meV": 32}, "structure": {"origin_choice": 2, "cell": {"a": 7.499}, "sites": [["Y", "8a", 0.125, 0.125, 0.125], ["Rh", "16d", 0.5, 0.5, 0.5]], "relaxed_in": "r²SCAN", "starting_structure": "a measured one from the Crystallography Open Database"}, "ground_state": {"method": "r²SCAN", "program": "dft", "energy_above_hull_meV_per_atom": 0, "magnetic_order": "none"}, "notes_on_the_results": {"notes": ["With an eighth of the points on the mesh for the Fermi surface, λ comes out 5% lower. That is usually mostly the coarser mesh's own error, and no error bar. The full mesh's density of states is within 3% of the converged one. The phonons' own mesh wasn't refined. At q = (0.5, 0.5, 0.5) in the reciprocal axes of the cell that is given, where a distortion would double the primitive cell, the phonons are merely interpolated, so an instability there could be missed."]}, "run_times": {"this_property": ["r²SCAN single point, 2 runs (6 atoms): 5 s (5×5×5 k-mesh) and 9 s (1,024 k-points) on 4 vCPUs (AMD EPYC).", "r²SCAN relaxation (6 atoms, 7×7×7 k-mesh, 2 steps): 7 s on 4 vCPUs (AMD EPYC).", "r²SCAN DFPT electron–phonon coupling with its ground state, Boltzmann resistivity and Eliashberg equations (6 atoms, 432 k-points, 16-point q-mesh, 8,192-point fine k- and q-mesh): 53 min on 16 vCPUs (AMD EPYC).", "Together these used 14 vCPU-hours."]}}